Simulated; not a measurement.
{"formula": "Zn2In2S5", "space_group": "R3m", "property": "relaxed structure and ground state", "method": {"name": "r²SCAN", "program": "VASP 6.6.1", "in_general": "The crystal is relaxed with density functional theory in VASP, a plane-wave PAW code, using r²SCAN, a meta-GGA functional, with spin. DFT starts from a learned potential's guess (PET-MAD or PET-OMat) where that lies near the starting structure, and from the starting structure too where the guess goes far. A few collinear magnetic orders are tried wherever a moment survives, and the relaxation keeps the starting symmetry unless such an order lowers it. All this is at 0 K, for perfectly ordered crystals, without zero-point energy, spin–orbit coupling, a Hubbard U or long-range dispersion forces. VASP gives the energies, forces and stresses, and our own optimiser moves the atoms and the cell, with the stress corrected for the finite cutoff."}, "structure": {"cell": {"a": 3.882, "c": 45.757}, "sites": [["Zn", "3a", 0, 0, 0], ["Zn", "3a", 0, 0, 0.1694], ["In", "3a", 0, 0, 0.4068], ["In", "3a", 0, 0, 0.5853], ["S", "3a", 0, 0, 0.0957], ["S", "3a", 0, 0, 0.2239], ["S", "3a", 0, 0, 0.3523], ["S", "3a", 0, 0, 0.4893], ["S", "3a", 0, 0, 0.9513]], "relaxed_in": "r²SCAN", "starting_structure": "a calculated one from the Materials Project", "before_relaxation": {"space_group": "R3m", "cell": {"a": 3.922, "c": 46.897}, "sites": [["Zn", "3a", 0, 0, 0], ["Zn", "3a", 0, 0, 0.1711], ["In", "3a", 0, 0, 0.4051], ["In", "3a", 0, 0, 0.5868], ["S", "3a", 0, 0, 0.094], ["S", "3a", 0, 0, 0.2259], ["S", "3a", 0, 0, 0.3517], ["S", "3a", 0, 0, 0.4911], ["S", "3a", 0, 0, 0.9521]]}}, "values": {"volume_Å3_per_atom": 22.12, "density_g_per_cm3": 4.34, "formation_energy_eV_per_atom": -0.785, "cohesive_energy_eV_per_atom": 3.27, "band_gap_eV": 0.29, "least_direct_gap_eV": 0.29, "magnetic_order": "none"}, "notes_on_the_results": {"notes": ["Relaxed Zn₂In₂S₅: space group R3m, 9 atoms in the primitive cell, 22.12 Å³ per atom, 4.34 g/cm³", "Neighbours: Zn1 and Zn2 have 4 S at 2.23 to 2.49 Å [ZnS₄ tetrahedron, angles 105 to 113°]. In1 has 4 S (3 at 2.46 and 1 at 2.50 Å) [InS₄ tetrahedron, angles 104 to 114°]. In2 has 6 S (3 at 2.58 and 3 at 2.69 Å) [InS₆ octahedron, angles 85 to 97°]. S1 has 3 In at 2.46 Å. S2 and S5 have 1 Zn at 2.23 to 2.49 Å and 3 In at 2.58 to 2.69 Å. S3 has 3 Zn at 2.40 Å and 1 In at 2.50 Å. S4 has 3 Zn at 2.32 Å. The shortest Zn–Zn distance is 3.88 Å and In–In 3.88 Å.", "The strongest bonds, judged by their lengths, form layers, and the shortest contact between those is Zn–S at 3.37 Å.", "Formation energy: −0.785 eV per atom, from hcp Zn (space group P6_3/mmc), tetragonal In (space group I4/mmm) and orthorhombic S₈ (space group Fddd).", "Magnetism: no moments survive from a start with parallel spins.", "Band gap (r²SCAN): 0.29 eV, direct, at Γ. The valence bands are as high at the zone-boundary point k = (0, 0, 1.5), to within 0.01 eV. Here k is in the reciprocal axes of the conventional cell."]}, "run_times": {"this_calculation": ["VASP, r²SCAN single point, 2 runs (9 atoms): 95 s (25 k-points, spin-polarised, light settings) and 2.7 min (128 k-points) on 4 vCPUs (Intel Xeon).", "The learned potential PET-OMat, finite-difference Hessian to precondition DFT's relaxation, 2 runs (9 atoms): 10 to 12 s each on 4 vCPUs (AMD EPYC).", "VASP, r²SCAN relaxation, 2 runs (9 atoms): 2.6 min (121 k-points, 3 steps) and 5.5 min (64 k-points, 5 steps) on 16 vCPUs (Intel Xeon).", "VASP, r²SCAN single point with band energies (9 atoms, 121 k-points, bands at 102 k-points): 4.0 min on 16 vCPUs (AMD EPYC).", "Together these used 3.5 vCPU-hours."]}}